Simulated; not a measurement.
{"property": "core-level binding energies and their shifts (XPS)", "surface": "Mo(110), with half a layer of O in threefold hollows (2×1)", "species": "Si2H6 (disilane), adsorbed whole. 1 of its Si is bonded to 3 Mo of the surface; 1 of its Si is bonded to 2 Mo of the surface; 2 of its H are each bonded to 1 Mo of the surface.", "structure_from": "r²SCAN+rVV10 in our DFT code relaxed it, after a search with a learned potential. It's the lowest structure found in which the adsorbate stays whole, and its reactions, which may lead lower, weren't searched for. In that functional it lies at -1.86 eV from the clean slab and the free adsorbate.", "series": ["Core levels after adsorption of Si2H6 on metals with adsorbed O, changing the metal, with its usual cover of O", "Core levels after adsorption of Si2H6 on the metals, nitrides and oxides that meet in selective deposition, changing the surface"], "slab": "The slab was cut from the bulk crystal, with 4 atomic layers. The lowest 2 are held at the bulk's places. Here its cell has 64 Mo, 8 O, 2 Si and 6 H in all, on 1.12 nm², which makes 0.89 of the added species per nm². The pattern of O is borrowed from W(110).", "definition": "A binding energy is the energy that takes one electron out of that atom's core shell, with the other electrons relaxed and the nuclei held, as in the main line of an X-ray photoelectron spectrum (XPS). It counts from the Fermi level. For a shift from a gas, the clean face's work function is added. A shift is this line less the other, so that a positive one is a higher binding energy. Its initial-state part is the change in the depth of the shell's Kohn–Sham level without a hole, and its final-state part is the rest, which is negative where the hole is better screened. Satellites, multiplets and vibrations are left out.", "method": "Plane-wave PAW DFT in VASP 6.6.1, in r²SCAN, RPBE and PBEsol, all on that one structure, with a cutoff of 450 eV, real-space projectors, Gaussian smearing of 0.15 eV, a Γ-centred 3×3 mesh, and the Coulomb kernel cut off across the vacuum. The PAW files are Mo_sv, O, Si_GW and H. Each energy is the difference of two self-consistent total energies, with and without the hole (ΔSCF). The hole is spherical and has no spin, and the rest of the core is frozen. The runs have no spin. The electron goes to the Fermi level. Our own classical correction, for a charge and its mirror image with the calculated dipole, takes out the repulsion of the hole's periodic images. Charges are Bader's, from critic2, and count the hole's own. They're only a rough guide to a shift, since a hole makes its atom's basin swell, and the border between two atoms of one element moves easily. So a species' gain of Bader electrons overstates what the hole draws from the slab, most of all where its atom is bonded to the surface. A bond here is a distance within about 0.4 Å of the sum of two covalent radii. For H that is 0.3 Å, but one of the species' that bridges to the surface stays bonded until it's about a fifth further off than in the free molecule.", "scale": "The calculation gives only differences, so each functional is made to match one measured line of each element, which no shift depends on: Si 2p3/2 at 107.1 eV in SiH4 gas (our estimate from the 107.3 eV that Ozaki et al., 2016 give for Si 2p, which we take for the doublet's centre); Mo 3d5/2 at 227.9 eV from the Fermi level in molybdenum (as given by the X-Ray Data Booklet).", "known_errors": "Our lab check was on faces of metals, clean and with atoms or small molecules. r²SCAN missed 19 measured shifts of the substrate's own top atoms by 0.07 eV on average, or 20% of their mean size (RPBE by 0.06 eV and PBEsol by 0.06 eV), and by 0.1 at most, and had the right sign in 15 of the 15 of 0.2 eV or more. It missed 34 binding energies by 0.20 eV on average, or 0.05% (RPBE by 0.26 eV and PBEsol by 0.27 eV), and by 0.7 at most. In a change of those from one species or surface to another it missed by 0.29 eV, or 23% of the changes' mean size. That met our own marks. It had no case like this one, with such a species on this sort of substrate, so these values' errors may be larger. On the molecules by which we chose the PAW files, r²SCAN's shifts differed on average from those of all-electron PySCF, whose whole core relaxes, by 0.18 eV for Si (7%; 6 molecules; 0.11 eV in the final-state part alone) and 0.17 eV for Mo (3%; 4 molecules; 0.04 eV in the final-state part alone). In tests on Al, Cu or Ru, a line moved by 0.02 eV on average and 0.07 at most with the holes twice as far apart, at the same coverage (6 holes, in PBEsol); by 0.01 eV on average and 0.02 at most with a finer k-mesh (6 holes, in PBEsol); by 0.04 eV on average and 0.14 at most with a cutoff of 600 eV and exact projectors (6 holes, in r²SCAN). At the top of a tall species the holes' distance moved one by 0.11 eV. No thicker slab of a metal was tested. No shift of a surface species from a free molecule was checked against measurements, and such a one also has the error of the face's vacuum level. The lines are for this coverage, and include the field of the species in the other cells. In three PBEsol tests outside metals, a quarter of the coverage moved a line by 0.14 to 0.37 eV, or 14 to 27% of the species' change to the vacuum level. A line also depends on its structure: bonds 0.02 Å shorter moved one molecule's Hf 4f by 0.22 eV.", "doubts_on_the_structure": ["It counts as whole, but has 1 Si–Si bond stretched by over 18%, and so has gone part of the way to a reaction."], "substrate": {"about": "Its own lines are of a hole in a supercell of 64 atoms of the bulk crystal, at the slab's calculated lattice. The scales' crystals have lattices of their own, so even a pure metal's line can differ a little from the one that sets its scale.", "binding_energy_eV": {"Mo 3d5/2": {"r²SCAN": 227.9, "RPBE": 227.9, "PBEsol": 227.9}}, "clean_face's_work_function_eV": {"r²SCAN": 5.09, "RPBE": 4.9, "PBEsol": 5.16}, "work_function_with_the_species_in_r²SCAN_eV": 5.07}, "lines": [{"line": "Si 2p3/2", "atom": "Si1", "which_is": "Si in Si2H6, bonded to 3 H, and to 3 Mo of the surface", "atoms_like_it_with_itself": 1, "bond_lengths_ang": {"H": [1.49, 1.49, 1.72], "surface Mo": [2.56, 2.65, 3.0]}, "height_over_the_clean_face's_outermost_heavy_atom_ang": 1.1, "binding_energy_eV": {"r²SCAN": 99.39, "RPBE": 99.47, "PBEsol": 99.49}, "shifts": [{"from": "free Si2H6's Si bonded to 3 H and Si", "eV": {"r²SCAN": -2.09, "RPBE": -2.2, "PBEsol": -1.97}, "initial-state_part_in_r²SCAN_eV": 0.94, "final-state_part_in_r²SCAN_eV": -3.03}], "in_r²SCAN": {"bader_charge_without_and_with_the_hole_e": [1.53, 0.62], "species'_gain_of_bader_electrons_with_the_hole": 0.97, "correction_for_the_hole's_images_already_included_eV": -0.01}}, {"line": "Si 2p3/2", "atom": "Si2", "which_is": "Si in Si2H6, bonded to 3 H, and to 2 Mo of the surface", "atoms_like_it_with_itself": 1, "bond_lengths_ang": {"H": [1.49, 1.49, 1.66], "surface Mo": [2.59, 2.63]}, "height_over_the_clean_face's_outermost_heavy_atom_ang": 1.2, "binding_energy_eV": {"r²SCAN": 99.39, "RPBE": 99.47, "PBEsol": 99.49}, "shifts": [{"from": "free Si2H6's Si bonded to 3 H and Si", "eV": {"r²SCAN": -2.1, "RPBE": -2.2, "PBEsol": -1.97}, "initial-state_part_in_r²SCAN_eV": 0.88, "final-state_part_in_r²SCAN_eV": -2.98}], "in_r²SCAN": {"bader_charge_without_and_with_the_hole_e": [1.6, 0.7], "species'_gain_of_bader_electrons_with_the_hole": 0.94, "correction_for_the_hole's_images_already_included_eV": -0.01}}, {"line": "Mo 3d5/2", "atom": "Mo3", "which_is": "surface Mo bonded to O and 10 Mo, and to 2 Si of the species", "atoms_like_it_with_itself": 1, "bond_lengths_ang": {"O": [2.14], "Mo": "2.65 to 3.31", "species Si": [2.56, 2.63]}, "height_over_the_clean_face's_outermost_heavy_atom_ang": -1.0, "binding_energy_eV": {"r²SCAN": 227.98, "RPBE": 227.96, "PBEsol": 227.94}, "shifts": [{"from": "the substrate's own line", "eV": {"r²SCAN": 0.08, "RPBE": 0.06, "PBEsol": 0.05}, "initial-state_part_in_r²SCAN_eV": 0.15, "final-state_part_in_r²SCAN_eV": -0.07}], "in_r²SCAN": {"bader_charge_without_and_with_the_hole_e": [0.43, -0.08], "correction_for_the_hole's_images_already_included_eV": 0.0}}, {"line": "Mo 3d5/2", "atom": "Mo4", "which_is": "surface Mo bonded to H, O and 10 Mo, and to Si of the species", "atoms_like_it_with_itself": 2, "bond_lengths_ang": {"H": [1.88], "O": [2.15], "Mo": "2.65 to 3.24", "species Si": [2.59]}, "height_over_the_clean_face's_outermost_heavy_atom_ang": -1.0, "binding_energy_eV": {"r²SCAN": 227.97, "RPBE": 227.95, "PBEsol": 227.94}, "shifts": [{"from": "the substrate's own line", "eV": {"r²SCAN": 0.08, "RPBE": 0.05, "PBEsol": 0.04}, "initial-state_part_in_r²SCAN_eV": 0.17, "final-state_part_in_r²SCAN_eV": -0.09}], "in_r²SCAN": {"bader_charge_without_and_with_the_hole_e": [0.46, -0.02], "correction_for_the_hole's_images_already_included_eV": 0.0}}, {"line": "Mo 3d5/2", "atom": "Mo5", "which_is": "surface Mo bonded to 2 O and 10 Mo, and to Si of the species", "atoms_like_it_with_itself": 1, "bond_lengths_ang": {"O": [2.05, 2.05], "Mo": "2.65 to 3.18", "species Si": [3.0]}, "height_over_the_clean_face's_outermost_heavy_atom_ang": -1.1, "binding_energy_eV": {"r²SCAN": 228.24, "RPBE": 228.19, "PBEsol": 228.19}, "shifts": [{"from": "the substrate's own line", "eV": {"r²SCAN": 0.34, "RPBE": 0.3, "PBEsol": 0.29}, "initial-state_part_in_r²SCAN_eV": 0.42, "final-state_part_in_r²SCAN_eV": -0.08}], "in_r²SCAN": {"bader_charge_without_and_with_the_hole_e": [0.64, 0.17], "correction_for_the_hole's_images_already_included_eV": 0.0}}], "agreement_of_the_functionals": {"shifts_whose_sign_they_agree_on": 3, "shifts_whose_sign_they_disagree_on": 0, "other_shifts_within_0.1_eV_of_zero_in_one_or_more": 2, "their_mean_span": "0.11 eV, or 12% of the shifts' mean size"}, "clean_face's_top_atoms'_binding_energies_in_r²SCAN_eV": ["Mo bonded to 2 O and 10 Mo, 1.1 Å deep: 228.29", "Mo bonded to O and 10 Mo, 1.2 Å deep: 228.05", "Mo bonded to 14 Mo, 3.4 Å deep: 228.01"], "structure": {"about": "In Å, with z along the outward normal. The atoms with lines are numbered, and the rest of the species and the slab's nearest atoms follow.", "cell_ang": [[10.891, 0.0, 0.0], [-3.63, 10.268, 0.0], [0.0, 0.0, 21.0]], "atoms": ["Si1 0.00 0.00 0.00", "Si2 1.03 -2.62 0.05", "Mo3 1.04 -1.09 -2.08", "Mo4 1.95 -3.67 -2.13", "Mo5 -1.60 -1.18 -2.24", "H -0.73 1.47 -0.53", "H -1.25 -0.44 0.68", "H 0.96 0.47 1.03", "H 1.62 -4.12 -0.34", "H -0.24 -3.08 0.67", "H 2.00 -2.29 1.13", "Mo 0.13 1.49 -2.19", "O -3.02 -0.23 -1.12", "O -2.12 -2.81 -1.11", "O 2.68 -0.19 -1.04", "O 3.57 -2.76 -1.06", "Mo -2.47 1.41 -2.22", "O 1.67 2.37 -1.07", "Mo -2.45 -2.40 -4.44", "Mo -0.69 -3.73 -2.23", "Mo 2.89 -6.17 -2.25", "Mo -0.63 0.16 -4.45", "Mo 1.17 -4.96 -4.46", "Mo -4.40 -1.05 -2.31", "Mo 0.28 -2.40 -4.44", "Mo 2.98 -2.37 -4.42", "Mo 2.08 0.20 -4.42", "Mo 4.83 -3.74 -2.23", "Mo 3.92 -1.17 -2.25", "O -1.17 -5.37 -1.10", "O 4.32 -5.38 -1.09", "Mo -3.50 -3.63 -2.30", "Mo -3.37 0.17 -4.44", "Mo 0.28 -6.29 -2.21", "Mo 3.00 1.39 -2.24"]}, "run_times": ["the ground state of a slab in VASP, in PBEsol and then RPBE and then r²SCAN (80 atoms): 3,282 s on 16 vCPUs (AMD EPYC).", "a core hole of a slab in VASP, in PBEsol and then RPBE and then r²SCAN, 5 runs (80 atoms): 2,637 to 4,288 s each on 16 vCPUs (AMD EPYC, Intel Xeon)."]}